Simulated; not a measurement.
{"formula": "CsSCN", "space_group": "Pnma", "property": "point defect", "of": {"defect": "Eu on Cs's site"}, "method": {"name": "r²SCAN+rVV10 supercell at one k-point, searched from several starting structures in PBEsol, corrected for its size, and set against HSE06's band edges", "program": "VASP 6.6.1, with our DFT code for the band edges and the permittivity, and pydefect 0.10.1 for the correction", "known_error": "Levels of a 4f shell weren't checked against measurement, but in r²SCAN Eu's lay 1.1 and 2.9 eV nearer the valence band, in two crystals, than an empirical model of spectra puts them; formation energies were 0.5 eV off for Schottky and Frenkel pairs, nearly all in halides, and a like calculation of neutral oxygen vacancies was 0.8 eV off."}, "notes": ["Charges from +4 to −4 were calculated, in a supercell of 48 atoms whose images lie 10.0 Å apart. There, at one mean-value k-point, away from Γ, VASP relaxed 33 defect structures with PBEsol, and then, with r²SCAN+rVV10, the best at each charge that the defect held. A relaxation stops, often at its first step in the second functional, once it is predicted to gain under 4 meV more in the first or 8 meV in the second, and that gain is counted. One that runs out of steps may have up to 50 meV left. The size correction (after Kumagai and Oba) uses a static permittivity of 4.4 to 5.7 by axis.", "Each charge's spin was set by Hund's rule. Only the nearest neighbours are listed, so longer bonds may be left out.", "The remaining notes are on the crystal's structure and ground state.", "The gap in r²SCAN+rVV10 is typically 20 to 30% too narrow, by our tests."], "caution": "Some of these results are doubtful; see the notes after them.", "structure": {"cell": {"a": 7.885, "b": 6.186, "c": 8.346}, "sites": [["Cs", "4c", 0.1768, 0.25, 0.1094], ["C", "4c", 0.1697, 0.25, 0.5605], ["N", "4c", 0.2845, 0.25, 0.4698], ["S", "4c", 0.0153, 0.25, 0.6906]], "relaxed_in": "r²SCAN+rVV10", "starting_structure": "a calculated one from the Materials Project"}, "values": {"stable_charges": null, "transition_levels": null, "formation_energy_with_fermi_level_at_valence_band_top_eV": null, "formation_energy_with_fermi_level_in_mid_gap_eV": null}, "ground_state": {"method": "r²SCAN+rVV10", "program": "our DFT code", "energy_above_hull_meV_per_atom": 9, "magnetic_order": "none"}, "notes_on_the_results": {"notes": ["The band edges are HSE06's, by our DFT code, 5.4 eV apart. Aligned by the mean electrostatic potential, HSE06's valence-band top lies 0.42 eV below r²SCAN+rVV10's, and its conduction-band bottom 0.37 eV above r²SCAN+rVV10's, whose gap is 4.67 eV with the supercell's settings. Unless it is said below, a deep level stays put while those edges move, so its depth changes by that edge's shift.", "The defect's levels aren't settled, since at a charge of +4, −2, −3 and −4 the whole cell rearranged. Started from the same rearrangement, the perfect supercell gains nothing that matters in PBEsol, so the rearrangement is the defect's own, and reaches too far for this cell.", "The study goes on without counting those runs of the defect, so none of the numbers below is settled. That leaves no calculated state at a charge of +4, −3 and −4, though one there may be stable. It may lie far lower, so any formation energy below may be far too high, and any charge beyond those that were calculated is a guess. As the Fermi level rises through the gap, the defect's charge goes from +2 to +1, then 0, then −1, then −2. (+2/+1) lies 0.70 eV above the valence-band top and 4.75 eV below the conduction-band bottom. (+1/0) lies 4.01 eV above the valence-band top and 1.44 eV below the conduction-band bottom. (0/−1) lies 4.44 eV above the valence-band top and 1.01 eV below the conduction-band bottom. (−1/−2) lies 5.27 eV above the valence-band top and 0.18 eV below the conduction-band bottom.", "At a charge of +2, with six unpaired electrons and 95% of the atoms' spin on one Eu, it has 4 N at 2.42 to 2.46 Å, 2 S at 3.02 to 3.05 Å and 3 C at 3.06 to 3.42 Å, where Cs had 4 N at 3.13 to 3.32 Å, 3 C at 3.35 to 3.76 Å and 6 S at 3.66 to 3.99 Å (of which 4 S are now 4.12 to 4.32 Å away), and lies 0.6 Å off the site, and one N atom has moved 1.3 Å towards the defect's site. At a charge of +1, with seven unpaired electrons and 99% of the atoms' spin on one Eu, it has 4 N at 2.52 to 2.58 Å, 3 C at 3.11 to 3.47 Å and 2 S at 3.13 to 3.18 Å, where Cs had 4 N at 3.13 to 3.32 Å, 3 C at 3.35 to 3.76 Å and 6 S at 3.66 to 3.99 Å (of which 4 S are now 4.08 to 4.27 Å away), and lies 0.6 Å off the site, and one N atom has moved 1.2 Å towards the defect's site. At a charge of 0, with eight unpaired electrons and 93% of the atoms' spin on one Eu, it has 4 N at 2.56 to 2.71 Å, 3 C at 2.60 to 3.55 Å and 4 S at 3.19 to 4.04 Å, where Cs had 4 N at 3.13 to 3.32 Å, 3 C at 3.35 to 3.76 Å and 6 S at 3.66 to 3.99 Å (of which 2 S are now 4.30 to 4.34 Å away), and lies 0.6 Å off the site, and one N atom has moved 1.1 Å towards the defect's site. At a charge of −1, with seven unpaired electrons and 97% of the atoms' spin on one Eu, it has 3 C at 2.44 to 3.66 Å, 4 N at 2.50 to 2.76 Å and 2 S at 3.15 to 3.29 Å, where Cs had 4 N at 3.13 to 3.32 Å, 3 C at 3.35 to 3.76 Å and 6 S at 3.66 to 3.99 Å (of which 4 S are now 4.18 to 4.44 Å away), and lies 0.6 Å off the site, and one N atom has moved 1.4 Å towards the defect's site. At a charge of −2, with eight unpaired electrons and 91% of the atoms' spin on one Eu, it has 4 N at 2.41 to 2.82 Å, 3 C at 2.44 to 3.64 Å and 2 S at 3.33 Å, where Cs had 4 N at 3.13 to 3.32 Å, 3 C at 3.35 to 3.76 Å and 6 S at 3.66 to 3.99 Å (of which 4 S are now 4.17 to 4.30 Å away), and lies 0.4 Å off the site, and one N atom has moved 1.4 Å towards the defect's site.", "Formation energy, not settled: 2.22 eV with the Fermi level in mid-gap (−1.20 eV at the valence-band top and 2.32 eV at the conduction-band bottom), with chemical potentials, counted from the elements at 0 K, of −4.56 eV for Eu and −1.65 eV for Cs, in equilibrium with elemental C, solid Cs₂S₂ (structure by analogy) and solid CsEu₃S₄ (structure by analogy). By these energies the crystal can't form from N₂ at 1000 K and 1 bar (−1.03 eV for N), so the growth that needs the least of that gas is taken, whether or not it is the best. Where the energy is below zero, the defect would form until it had moved the Fermi level.", "At a charge of 0 the defect can capture a hole from the valence-band top, which frees 4.01 eV. Its luminescence isn't settled, since its levels aren't, so these numbers are only for information. The atoms then move, by 6.8 amu^½ Å in mass-weighted distance, and give 1.34 eV to phonons, so the emission peaks at 2.68 eV. Of that relaxation, 0.27 eV is the correction for the cell's size, mostly for the ions' polarisation beyond it. The motion and its forces are only those within the cell. By the forces that set off that motion, the phonons' mean energy is 65 meV, and so the Huang–Rhys factor is 21. That makes the band 0.69 eV wide at half its height in the cold, and 0.75 eV at 300 K. The two states' parabolas cross 1.3 eV up, which is the classical barrier to capture without light. Any error in HSE06's gap passes into these energies.", "At a charge of +4, −2, −3 and −4 at least one starting structure didn't settle, or rearranged the whole cell, and is left out. Where Eu has a partly filled d or f shell, its levels are less sure, since r²SCAN misplaces such a shell. Spin–orbit coupling is left out, though it is strong in the f shell of Eu. That near the conduction-band bottom, and at so high a charge, (−1/−2) may not lie in the gap at all, given the error of the correction for the cell's size.", "These further numbers aren't settled. States at a charge of +4, −2, −3 and −4 aren't counted, since the whole cell rearranged. If they are counted, then by r²SCAN+rVV10's own states, at +4, +2, +1, 0, −1, −2, −3 and −4, (0/−2) lies 1.19 eV below the conduction-band bottom, (−2/−4) lies 0.49 eV below the conduction-band bottom, the uncounted state at a charge of +4 misses being stable by 3.85 eV and the uncounted state at a charge of −3 misses being stable by 0.24 eV."]}, "run_times": {"this_property": ["Our DFT code, r²SCAN single point, 2 runs (16 atoms): 10 s (24 k-points) and 18 s (96 k-points) on 4 vCPUs (AMD EPYC).", "Our DFT code, r²SCAN single point with band energies (16 atoms, 24 k-points, bands at 36 k-points): 7 s on 16 vCPUs (AMD EPYC).", "Our DFT code, r²SCAN single point with band energies, 2 runs (16 atoms, 24 k-points): 9 s (bands at 7 k-points) and 11 s (bands at 12 k-points) on 4 vCPUs (AMD EPYC).", "Our DFT code, HSE06 single point with band energies (16 atoms, 3×3×3 k-mesh, bands at 2 k-points): 81 s on 16 vCPUs (AMD EPYC).", "Our DFT code, r²SCAN single point with band energies (16 atoms, 54 k-points, bands at 4 k-points): 15 s on 4 vCPUs (AMD EPYC).", "Our DFT code, r²SCAN DFPT Γ-point phonons, permittivity and Born charges with their ground state (16 atoms, 24 k-points, further k-points of its own for the field's response): 32 s on 16 vCPUs (AMD EPYC).", "pydefect, finite-size charge corrections, 42 runs: 2 to 3 s each on 4 vCPUs (AMD EPYC), summing to 1.7 min.", "Its runs, timed or not, include those on the perfect crystal, and any on an element, but not those behind its hull of competing phases."]}}